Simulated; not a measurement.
{"formula": "Ca3Br5Cl", "space_group": "Cmmm", "property": "relaxed structure and formation energy", "method": {"name": "r²SCAN+rVV10", "program": "dft"}, "notes": ["A learned potential took the relaxation's first steps, and DFT finished it. No distortion of lower symmetry was looked for, except any that an order of spins or orbitals brings, so the crystal may be unstable against one.", "The hull is built from a list of measured and predicted phases of these elements, in the same method. Most of those were relaxed by a learned potential and then loosely by DFT, which in a few left the potential's cell as it was.", "A label such as Ca1 counts that element's sites, in the structure's order.", "The formation energy is relative to fcc Ca, solid Br₂ and Cl₂ molecules.", "Our list of phases has no other structure of this formula, so none was compared.", "The gap of a halide in r²SCAN+rVV10 is typically 25 to 35% too narrow, by our tests."], "values": {"formation_energy_eV_per_atom": -2.368, "energy_above_hull_meV_per_atom": 15, "cohesive_energy_eV_per_atom": 4.08, "band_gap_eV": 4.99, "gap_is_direct": true, "least_direct_gap_eV": 4.99, "density_g_per_cm3": 3.19, "volume_Å3_per_atom": 32.11, "magnetic_order": "none", "dimensions_of_bonding": 3, "is_polar": false, "nearest_neighbours_Å": {"Ca–Cl": 2.75, "Ca–Br": 2.86}, "neighbours": {"Ca1 and Ca4": "6 Br at 2.86 to 2.89 Å [CaBr₆ octahedron, angles 82 to 98°]", "Ca2": "2 Cl at 2.75 Å and 4 Br at 2.87 Å [CaCl₂Br₄ octahedron, angles 83 to 97°]", "Ca3": "2 Cl at 2.75 Å and 4 Br (2 at 2.88 and 2 at 2.90 Å) [CaCl₂Br₄ octahedron, angles 81 to 103°]", "Br1, Br2, Br3 and Br4": "3 Ca at 2.86 to 2.90 Å", "Cl": "3 Ca at 2.75 Å"}, "lowest_mixture_of_other_formulas": [{"formula": "CaBr2", "space_group": "R-3m", "share_of_atoms": 0.833, "formation_energy_eV_per_atom": -2.298, "structure_is_from": "Alexandria"}, {"formula": "CaCl2", "space_group": "Pbca", "share_of_atoms": 0.167, "formation_energy_eV_per_atom": -2.808, "structure_is_by_analogy": true}], "energy_above_that_mixture_meV_per_atom": 15}, "structure": {"cell": {"a": 9.581, "b": 28.035, "c": 4.304}, "sites": [["Ca", "2a", 0, 0, 0], ["Ca", "2c", 0.5, 0, 0.5], ["Ca", "4i", 0, 0.3407, 0], ["Ca", "4j", 0, 0.1695, 0.5], ["Br", "4g", 0.3014, 0, 0], ["Br", "4j", 0, 0.0671, 0.5], ["Br", "4j", 0, 0.2715, 0.5], ["Br", "8p", 0.1997, 0.1661, 0], ["Cl", "4j", 0, 0.4018, 0.5]], "relaxed_in": "r²SCAN+rVV10", "before_relaxation": {"source": "a calculated one from the Alexandria database", "space_group": "Cmmm", "cell": {"a": 9.736, "b": 28.487, "c": 4.362}, "sites": [["Ca", "2a", 0, 0, 0], ["Ca", "2c", 0.5, 0, 0.5], ["Ca", "4i", 0, 0.3405, 0], ["Ca", "4j", 0, 0.1693, 0.5], ["Br", "4g", 0.3029, 0, 0], ["Br", "4j", 0, 0.0667, 0.5], ["Br", "4j", 0, 0.2718, 0.5], ["Br", "8p", 0.1984, 0.1664, 0], ["Cl", "4j", 0, 0.4013, 0.5]]}}, "notes_on_the_results": {"notes": ["Through their 6 Br, Ca1 and Ca4 each share edges with 2 Ca, and corners with 8 Ca (Ca–Br–Ca 131 to 132°). Through their 4 Br and 2 Cl, Ca2 and Ca3 each share edges with 2 Ca, and corners with 8 Ca (Ca–Cl/Br–Ca 129 to 132°).", "The CaBr₂ in the mixture lies 7 meV per atom below a measured form, which is in space group Pnnm (COD 4031227).", "The CaCl₂ in the mixture lies 10 meV per atom below a measured form, which is in space group Pnnm (COD 1011280).", "The relaxed crystal is itself among the listed phases, one from Alexandria.", "No moments survive from a start with parallel spins.", "The band gap is direct, at Γ."], "on_the_method": {"known_error": "On compounds with a large volume per atom in our tests, it missed measured formation enthalpies by 0.06 eV per atom and volumes by 1.7% on average. Its competing phases and elements may have used any of our builds. Put on one zero, their energies agreed within 0.13 meV per atom in nine of ten, but about one magnetic run in fifty ended in another state."}}, "run_times": {"relaxation_and_ground_state": ["The learned potential PET-MAD, first guess at the structure, which DFT may not use (18 atoms): 14 s on 4 vCPUs (AMD EPYC).", "r²SCAN+rVV10 single point (18 atoms, 18 k-points, spin-polarised): 27 s on 4 vCPUs (AMD EPYC).", "r²SCAN+rVV10 single point (18 atoms, 72 k-points): 9 s on 16 vCPUs (AMD EPYC).", "r²SCAN+rVV10 relaxation (18 atoms, 18 k-points, 5 steps): 9 s on 16 vCPUs (AMD EPYC).", "r²SCAN+rVV10 single point with band energies (18 atoms, 18 k-points, bands at 36 k-points): 12 s on 16 vCPUs (AMD EPYC).", "r²SCAN+rVV10 single point with band energies (18 atoms, 18 k-points, bands at 4 k-points): 9 s on 4 vCPUs (AMD EPYC).", "Together these used 11 vCPU-minutes."]}}